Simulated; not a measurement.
{"formula": "Ca2InGaTe5", "space_group": "Cmc2_1", "property": "relaxed structure and formation energy", "method": {"name": "r²SCAN+rVV10", "program": "dft"}, "notes": ["A learned potential took the relaxation's first steps, and DFT finished it. No distortion of lower symmetry was looked for, except any that an order of spins or orbitals brings, so the crystal may be unstable against one.", "The values with spin–orbit coupling rest on a further run, with no atom moved. All the others leave it out.", "The hull is built from a list of measured and predicted phases of these elements, in the same method. Most of those were relaxed by a learned potential and then loosely by DFT, which in a few left the potential's cell as it was.", "A label such as Ca1 counts that element's sites, in the structure's order.", "The formation energy is relative to fcc Ca, fcc In, α-Ga and trigonal Te.", "Our list of phases has no other structure of this formula, so none was compared.", "Without spin–orbit coupling, a narrow gap in r²SCAN+rVV10 of a compound of Sb, Te, Hg or Tl can be too wide as well as too narrow.", "With spin–orbit coupling a gap in r²SCAN+rVV10 is usually too narrow, so it needn't be nearer the real one than the gap without."], "structure": {"cell": {"a": 4.212, "b": 20.133, "c": 13.049}, "sites": [["Ca", "4a", 0, 0.1091, 0], ["Ca", "4a", 0, 0.1161, 0.3722], ["In", "4a", 0, 0.2271, 0.6453], ["Ga", "4a", 0, 0.4344, 0.22], ["Te", "4a", 0, 0.0431, 0.6054], ["Te", "4a", 0, 0.2795, 0.9888], ["Te", "4a", 0, 0.3129, 0.2951], ["Te", "4a", 0, 0.3649, 0.6796], ["Te", "4a", 0, 0.4951, 0.3937]], "relaxed_in": "r²SCAN+rVV10", "before_relaxation": {"source": "a calculated one from the Alexandria database", "space_group": "Cmc2_1", "cell": {"a": 4.264, "b": 20.374, "c": 13.145}, "sites": [["Ca", "4a", 0, 0.1077, 0], ["Ca", "4a", 0, 0.116, 0.3699], ["In", "4a", 0, 0.2285, 0.6418], ["Ga", "4a", 0, 0.4336, 0.216], ["Te", "4a", 0, 0.0435, 0.5999], ["Te", "4a", 0, 0.277, 0.9837], ["Te", "4a", 0, 0.3121, 0.2916], ["Te", "4a", 0, 0.3662, 0.6783], ["Te", "4a", 0, 0.4948, 0.3911]]}}, "values": {"formation_energy_eV_per_atom": -1.011, "energy_above_hull_meV_per_atom": 68, "cohesive_energy_eV_per_atom": 3.53, "band_gap_eV": 0.79, "gap_is_direct": false, "least_direct_gap_eV": 0.85, "density_g_per_cm3": 5.42, "volume_Å3_per_atom": 30.74, "magnetic_order": "none", "formation_energy_with_spin_orbit_eV_per_atom": -1.005, "band_gap_with_spin_orbit_eV": 0.59, "least_direct_gap_with_spin_orbit_eV": 0.8, "dimensions_of_bonding": 3, "is_polar": true, "nearest_neighbours_Å": {"Ga–Te": 2.58, "In–Te": 2.81, "Ca–Te": 3.19}, "neighbours": {"Ca1": "8 Te at 3.19 to 3.75 Å", "Ca2": "7 Te at 3.23 to 3.38 Å", "In": "5 Te (1 at 2.81, 2 at 2.94 and 2 at 2.98 Å) [InTe₅ square pyramid]", "Ga": "4 Te (1 at 2.58, 2 at 2.62 and 1 at 2.63 Å) [GaTe₄ tetrahedron, angles 97 to 115°]", "Te1": "2 Ga at 2.62 Å (107° apart) and 2 Ca at 3.36 and 3.38 Å", "Te2": "2 In at 2.94 Å (92° apart) and 3 Ca (2 at 3.34 and 1 at 3.43 Å)", "Te3": "1 Ga at 2.63 Å, 2 In at 2.98 Å and 2 Ca at 3.75 Å", "Te4": "1 In at 2.81 Å and 4 Ca (2 at 3.19 and 2 at 3.30 Å)", "Te5": "1 Ga at 2.58 Å and 4 Ca (2 at 3.23 and 2 at 3.28 Å)"}, "shortest_distances_of_other_pairs_Å": {"In–Ga": 3.99}, "lowest_mixture_of_other_formulas": [{"formula": "CaTe", "space_group": "Fm-3m", "share_of_atoms": 0.407, "formation_energy_eV_per_atom": -1.927, "structure_is_from": "the Materials Project"}, {"formula": "CaGa6Te10", "space_group": "C2", "share_of_atoms": 0.315, "formation_energy_eV_per_atom": -0.566, "structure_is_from": "the Materials Project"}, {"formula": "In2Te3", "space_group": "Cc", "share_of_atoms": 0.278, "formation_energy_eV_per_atom": -0.42, "structure_is_from": "our own calculations"}], "energy_above_that_mixture_meV_per_atom": 68}, "notes_on_the_results": {"notes": ["Through its 8 Te, Ca1 shares faces with 3 Ca, edges with 1 Ca, 3 In and 2 Ga, and corners with 6 Ca, 2 In and 2 Ga. Through its 7 Te, Ca2 shares faces with 3 Ca, edges with 1 Ca and 1 In, and corners with 6 Ca, 4 In and 4 Ga. Through its 5 Te, In shares edges with 4 Ca and 2 In, and corners with 6 Ca and 2 Ga. Through its 4 Te, Ga shares edges with 2 Ca, and corners with 6 Ca, 2 In and 2 Ga (Ga–Te–Ga 107°).", "No moments survive from a start with parallel spins.", "The band gap is indirect, from Γ to the zone-boundary point k = (0.5, 0.5, 0). The least direct gap lies at the zone-boundary point k = (0, 1, 0). Here k is in the reciprocal axes of the conventional cell."], "on_the_method": {"known_error": "On compounds with a large volume per atom in our tests, it missed measured formation enthalpies by 0.06 eV per atom and volumes by 1.7% on average. Its competing phases and elements may have used any of our builds. Put on one zero, their energies agreed within 0.13 meV per atom in nine of ten, but about one magnetic run in fifty ended in another state."}}, "run_times": {"relaxation_and_ground_state": ["The learned potential PET-MAD, first guess at the structure, which DFT may not use (18 atoms): 14 s on 4 vCPUs (AMD EPYC).", "r²SCAN+rVV10 single point, 2 runs (18 atoms): 31 s (20 k-points, spin-polarised) and 32 s (24 k-points) on 4 vCPUs (AMD EPYC).", "r²SCAN+rVV10 single point (18 atoms, 80 k-points): 20 s on 16 vCPUs (AMD EPYC).", "r²SCAN+rVV10 relaxation (18 atoms, 40 k-points, 8 steps): 26 s on 16 vCPUs (AMD EPYC).", "r²SCAN+rVV10 single point with band energies, 2 runs (18 atoms, 80 k-points): 26 s (bands at 27 k-points) and 48 s (bands at 69 k-points) on 16 vCPUs (AMD EPYC).", "r²SCAN+rVV10+SOC single point with band energies, 2 runs (18 atoms, 24 k-points): 43 s (bands at 10 k-points) and 46 s (with a search for the band edges over many further k-points) on 16 vCPUs (AMD EPYC).", "Together these used 61 vCPU-minutes."]}}